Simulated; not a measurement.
{"formula": "Mg3Ag2Ga3", "space_group": "Cmcm", "property": "orbital make-up of the electronic states", "method": {"name": "r²SCAN, with Löwdin's projections of the states", "program": "our DFT code", "known_error": "In our tests on 61 crystals, our DFT code and VASP agreed within 0.05 eV on a centre and 1 point on a share nine times in ten, but another choice of orbitals often changes a share by 10 to 60% of itself, and typically moves a centre by 0.1 eV, or by 0.3 for an early metal's d and 0.7 for a metal's p."}, "notes": ["Our DFT code projects the states on free atoms' orbitals, made orthogonal by Löwdin's method, and our own script averages over energy, so counts and shares are approximate.", "A shell's centre is the mean energy of the middle 80% of its filled states, over all its element's atoms, and its marks are the means around their 10% and 90% points. Its count includes its share of the bonds, so a formally empty shell has one too.", "Energies are from the Fermi level, and states are counted down to −12 eV, or −17 for Ga 4s and Ga 4p. A shell may have gaps between its marks, so its centre is a mean and needn't be a level. Weight in a distant band can pull a mark far out, and the centre too.", "Densities of states are of both spins, and are converged to about 5%, except beside narrow peaks and in dips. Those at the Fermi level are averaged over about 0.1 eV, so beside a steep edge they take in its tail.", "The rest of the states lies in shells that aren't named, such as most elements' outer s, or in no orbital, as between the atoms. Most metals' empty p shells aren't projected on, so their neighbours' counts and shares take in part of that weight."], "values": {"filled_shells": {"Ag 4d": {"electrons_per_atom": 9.8, "centre_eV": -5.72, "lower_mark_eV": -6.4, "upper_mark_eV": -4.7}, "Ga 4s": {"electrons_per_atom": 1.5, "centre_eV": -6.46, "lower_mark_eV": -9.1, "upper_mark_eV": -1.8}, "Ga 4p": {"electrons_per_atom": 3.0, "centre_eV": -2.96, "lower_mark_eV": -6.7, "upper_mark_eV": -0.6}}, "states_at_the_fermi_level_per_eV_per_atom": 0.33, "mean_states_per_eV_per_atom_in_ranges_from_the_fermi_level": {"−1.5 to 0 eV": 0.32, "−0.3 to 0 eV": 0.31, "0 to 0.3 eV": 0.32, "0 to 1.5 eV": 0.3}, "shares_at_the_fermi_level_percent": {"Ga 4p": 64, "Ga 4s": 8, "Ag 4d": 4, "the rest": 24}, "states_at_the_fermi_level_per_eV_per_atom_of_its_element": {"Ag 4d": 0.054, "Ga 4s": 0.067, "Ga 4p": 0.56}}, "structure": {"cell": {"a": 4.357, "b": 10.018, "c": 13.858}, "sites": [["Mg", "4c", 0, 0.164, 0.25], ["Mg", "8f", 0, 0.4232, 0.1127], ["Ag", "8f", 0, 0.2838, 0.605], ["Ga", "4c", 0, 0.8832, 0.25], ["Ga", "8f", 0, 0.1073, 0.0464]], "relaxed_in": "r²SCAN", "starting_structure": "a calculated one from the Alexandria database"}, "ground_state": {"method": "r²SCAN", "program": "our DFT code", "energy_above_hull_meV_per_atom": 53, "magnetic_order": "none"}, "notes_on_the_results": {"notes": ["Within 1.5 eV of the Fermi level the density of states, per eV and atom and averaged over about 0.1 eV, is highest (0.39) at −1.40 eV. Within 1.5 eV of the Fermi level it is lowest (0.25) at +1.20 eV."]}, "run_times": {"this_property": ["Our DFT code, r²SCAN single point with density of states (16 atoms, 243 k-points, 1,445-point k-mesh for the density of states): 99 s on 16 vCPUs (Intel Xeon)."]}}